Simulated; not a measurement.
{"formula": "Ti2MnRh5", "space_group": "Pbam", "property": "magnetic ground state among collinear orders", "method": {"name": "r²SCAN", "program": "dft", "known_error": "On metals of V to Ni other than oxides and halides in our tests, it told rightly whether a magnet has a net moment or is an antiferromagnet in 82 of 96, made strong magnets' net moments 14% too large on average, and gave moments to 13 of 22 that have no magnetic order. Its competing phases and elements may have used any of our builds. Put on one zero, their energies agreed within 0.13 meV per atom in nine of ten, but about one magnetic run in fifty ended in another state."}, "notes": ["The moments are spins alone, and a site's is that within a sphere whose radius is about 0.4 of its atom's shortest bond.", "A label such as Rh1 counts that element's sites, in the structure's order.", "Plain r²SCAN's moments in the antiferromagnetic metals that we tested were about right where the measured ones are large, but 1 to 2 μB too high where those are about 2 μB or less. Plain r²SCAN also gives moments, small or large, to many metals that have no magnetic order."], "caution": "Some of these results are doubtful; see the notes after them.", "structure": {"cell": {"a": 5.358, "b": 10.629, "c": 3.946}, "sites": [["Ti", "4g", 0.1944, 0.3622, 0], ["Mn", "2b", 0, 0, 0.5], ["Rh", "2d", 0, 0.5, 0.5], ["Rh", "4g", 0.2086, 0.1153, 0], ["Rh", "4h", 0.0538, 0.754, 0.5]], "relaxed_in": "r²SCAN", "starting_structure": "a calculated one from the Alexandria database"}, "values": {"magnetic_order": "antiferromagnetic", "kind_of_order_is_decided_in_this_method": true, "net_moment_μB_per_formula_unit": 0.0, "site_moments_μB": {"Mn": [3.66, -3.66], "Rh1": [0.09, -0.09], "Rh3": [0.17, -0.17]}, "list_of_orders": [{"order": "the ground state's order (spins opposed in all of the Mn–Mn pairs at 3.95 Å, none at 5.36 Å and none at 5.95 Å)", "energy_meV_per_magnetic_atom": -41}, {"order": "spins opposed in all of the Mn–Mn pairs at 3.95 Å, none at 5.36 Å and half at 5.95 Å", "energy_meV_per_magnetic_atom": -32}, {"order": "spins opposed in all of the Mn–Mn pairs at 3.95 Å, none at 5.36 Å and all at 5.95 Å", "energy_meV_per_magnetic_atom": -14.7}, {"order": "spins opposed in none of the Mn–Mn pairs at 3.95 Å, none at 5.36 Å and all at 5.95 Å", "energy_meV_per_magnetic_atom": -5.8}, {"order": "parallel spins", "energy_meV_per_magnetic_atom": 0}]}, "ground_state": {"method": "r²SCAN", "program": "dft", "energy_above_hull_meV_per_atom": 21}, "notes_on_the_results": {"notes": ["By their coarse meshes of k-points, the list's energies can be several meV off.", "Spins are opposed in all of the Mn–Mn pairs at 3.95 Å and in none at 5.36 Å. The spins form alternating (001) layers, 3.9 Å apart.", "This is the lowest state found from eight collinear starts. The list's distances and energies, per Mn, are from rougher runs with fewer k-points, on the structure relaxed from parallel spins. With the two compared states relaxed and with the full k-points, this state lies 42 meV per Mn below parallel spins. The list leaves out further states, from −1.8 up."]}}